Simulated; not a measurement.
{"formula": "C12H12O3S", "space_group": "P-1", "property": "refractive index and optical absorption", "method": {"name": "r²SCAN+rVV10 by independent particles, moved to HSE06's gap, without excitons, local fields, phonons or spin–orbit coupling", "program": "dft", "known_error": "In our tests on three crystals of molecules or rare-gas atoms the refractive index was 6 to 9% too high, partly because their relaxed cells are denser than the measured ones."}, "notes": ["Local fields, which are strong in a molecule or a molecular ion, would lower the index most along its bonds, and can halve the birefringence, though they hardly changed a carbonate's.", "The onsets rest on HSE06's gap, which is too narrow in such crystals, and leave out excitons, which lower a real edge and so take back much of that error, or reverse it. In our two tests, that gap lay 0.3 and 0.4 eV above the measured edge of absorption.", "Coordinates of k are in the reciprocal axes of the conventional cell.", "The remaining notes are on the crystal's structure and ground state.", "In a crystal of molecules, the gap in r²SCAN+rVV10 was typically 35 to 45% narrower than by G₀W₀ in our tests."], "structure": {"cell": {"a": 6.915, "b": 8.131, "c": 9.734, "alpha": 80.63, "beta": 85.13, "gamma": 85.72}, "sites": [["C", "2i", 0.1234, 0.2905, 0.4299], ["C", "2i", 0.1655, 0.2475, 0.1802], ["C", "2i", 0.1672, 0.1782, 0.321], ["C", "2i", 0.2052, 0.1423, 0.0803], ["C", "2i", 0.206, 0.0061, 0.3608], ["C", "2i", 0.2179, 0.163, 0.9301], ["C", "2i", 0.2447, 0.9712, 0.1244], ["C", "2i", 0.2439, 0.8987, 0.2626], ["C", "2i", 0.2654, 0.0082, 0.895], ["C", "2i", 0.2937, 0.3818, 0.4566], ["C", "2i", 0.3029, 0.9485, 0.7601], ["C", "2i", 0.3503, 0.4782, 0.842], ["H", "2i", 0.0066, 0.3842, 0.4021], ["H", "2i", 0.0768, 0.2179, 0.5307], ["H", "2i", 0.1293, 0.3801, 0.1497], ["H", "2i", 0.1816, 0.8797, 0.7387], ["H", "2i", 0.207, 0.9556, 0.471], ["H", "2i", 0.2698, 0.7654, 0.2934], ["H", "2i", 0.3234, 0.0543, 0.677], ["H", "2i", 0.3409, 0.5868, 0.7604], ["H", "2i", 0.3226, 0.5197, 0.9432], ["H", "2i", 0.4344, 0.8654, 0.7605], ["H", "2i", 0.4944, 0.4148, 0.8336], ["H", "2i", 0.4435, 0.6396, 0.4987], ["O", "2i", 0.28, 0.8894, 0.012], ["O", "2i", 0.2807, 0.5331, 0.4601], ["O", "2i", 0.4548, 0.2885, 0.4774], ["S", "2i", 0.1662, 0.3428, 0.8119]], "relaxed_in": "r²SCAN+rVV10", "starting_structure": "a measured one from the Crystallography Open Database"}, "values": {"refractive_index_at_long_wavelengths": 1.77, "electronic_permittivity": 3.14, "refractive_index_at_589_nm": 1.82, "refractive_index_at_589_nm_by_polarisation": {"at 6° from a": 1.6, "at 49° from c": 1.88, "at 41° from c": 1.97}, "birefringence_at_long_wavelengths": 0.315, "birefringence_at_589_nm": 0.372, "abbe_number": 21, "onset_of_direct_absorption_at_1_per_μm_eV": 4.13, "onset_above_band_gap_eV": 0.04, "onset_of_direct_absorption_at_10_per_μm_eV": 4.21, "direct_absorption_at_589_nm_per_μm": 0, "efficiency_of_an_ideal_solar_cell_0.5_μm_thick_by_direct_absorption_percent": 0.0}, "ground_state": {"method": "r²SCAN+rVV10", "program": "dft", "energy_above_hull_meV_per_atom": 165, "magnetic_order": "none"}, "notes_on_the_results": {"notes": ["Every transition is moved up by 0.76 eV, which makes the least direct gap 4.13 eV, as in HSE06. The band gap in HSE06 is 4.09 eV, and without phonons nothing is absorbed between the two.", "The transition across r²SCAN+rVV10's least direct gap, at the zone-boundary point k = (0, 0.5, 0), is forbidden or nearly so: its Kane energy 2|p|²/m is under 0.01 eV. The first transition at that point whose mean Kane energy is 1 eV or more lies 0.31 eV higher. But absorption is strong just above that gap, so the transition across the least direct gap doesn't describe the edge.", "Some polarisation reaches 1 per μm at 4.13 eV, and at 4.52 eV all of them do, a spread of 0.39 eV. The first polarisation lies at 20° from c and the last at 7° from a, 85° apart.", "Up to 11 eV, the mean ε₂, smoothed by 0.1 eV, has 5 peaks, of which the lowest in energy and the most prominent are 2.8 at 4.4 eV, 3.3 at 5.3 eV, 2.0 at 7.8 eV and 2.2 at 10.1 eV.", "The remaining notes are on the crystal's structure and ground state.", "Its volume ends 5% smaller than in the measured structure from which it began. The calculation leaves out thermal and zero-point expansion."]}, "run_times": {"this_property": ["HSE06 single point with band energies (56 atoms, 12 k-points, bands at 7 k-points): 27 s on 16 vCPUs (AMD EPYC).", "r²SCAN+rVV10 single point with independent-particle optics (56 atoms, 36 k-points, 216 bands, k·p interpolation between the k-points): 75 s on 16 vCPUs (Intel Xeon).", "r²SCAN+rVV10 single point with independent-particle optics (56 atoms, 36 k-points, 1 k-point for the optics, 78 empty bands): 21 s on 16 vCPUs (AMD EPYC).", "Together these used 33 vCPU-minutes."]}}